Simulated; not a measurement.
{"formula": "GdPdSb2", "space_group": "P4/nmm", "property": "magnetic moments under pressure", "method": {"name": "r²SCAN, from cells of slightly less and more volume with the shape and atoms relaxed, at 0 K", "program": "dft", "known_error": "In our tests of r²SCAN on three strongly magnetic metals, the net moment's fall with pressure was within 12% of the measured one in two of them, but three times too small in YFe₂, and in 29 crystals whose d ln m/d ln V was 1 or more, another meta-GGA found no magnetic order in half, and typically differed by a factor of two in the rest."}, "notes": ["The values leave out spin–orbit coupling.", "The remaining notes are on the crystal's structure and ground state.", "r²SCAN can choose the wrong magnetic order in a metal."], "structure": {"origin_choice": 2, "cell": {"a": 4.433, "c": 9.72}, "sites": [["Gd", "2c", 0.25, 0.25, 0.2494], ["Pd", "2a", 0.75, 0.25, 0], ["Sb", "2b", 0.75, 0.25, 0.5], ["Sb", "2c", 0.25, 0.25, 0.843]], "relaxed_in": "r²SCAN", "starting_structure": "a calculated one from the Open Quantum Materials Database"}, "values": {"log_moment_slope_with_log_volume": 0.02, "hydrostatic_bulk_modulus_GPa": 72.3}, "ground_state": {"method": "r²SCAN", "program": "dft", "energy_above_hull_meV_per_atom": 49, "magnetic_order": "antiferromagnetic"}, "notes_on_the_results": {"notes": ["With 2% less and more volume (steps of 0.02 in ln V), and the shape and atoms relaxed, in the same magnetic order, the pressure changes by +1.51 and −1.39 GPa, which is a bulk modulus of 72.3 GPa. Each 1% of volume changes a by 0.31% and c by 0.37%.", "The integral of the spin density's size, which is 1.85 μB per atom, changes by −0.04% when squeezed and by +0.04% when stretched, so d ln m/d ln V is 0.02."]}, "run_times": {"this_property": ["r²SCAN relaxation in a fixed cell, 7 runs (8 atoms, 486 k-points, spin-polarised): from 24 s (2 steps) to 61 s (4 steps) on 16 vCPUs, summing to 4.4 min."]}}